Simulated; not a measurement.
{"material": "amorphous SiO₂/largely crystalline HfO₂ with an oxide layer of 50% Ca and 50% Pr", "family": "dipole layers between amorphous silica and largely crystalline hafnia", "design": {"dopant": "Pr", "codopant": "Ca", "share": 50}, "added_cations_1e14_per_cm2": {"Ca": 3.63, "Pr": 3.63}, "method": "Learned potentials made this structure. NEP89 quenched the two films, and PET-MAD relaxed them, and then, with every mass set to 25 u, melted the middle of the stack at 5000 K, held it at 3200 K for 4.5 ps, cooled it to 1400 K in 9 ps and then to 100 K, and relaxed it. r²SCAN in our DFT code at 500 eV (PAW, Γ point, dipole correction) then relaxed it for up to 12 steps, towards 0.12 eV/Å. Atoms tagged 0 stayed where the potentials put them, and those tagged 2 moved as one body. The undoped stacks' and crystalline oxides' values were calculated beforehand in our DFT code, with the same PAW files. A threshold shift is the vacuum step of a blank, which is the same stack with a layer of HfO₂, less this stack's. The learned potential is poor for open 4f shells, so it melted La in place of Pr, and only the DFT relaxation tells the two apart. There Pr is trivalent, with its 4f electrons held in the core, so their levels are left out of the gap.", "check_against_measurements": "This method missed its check: for six elements, differences between mean shifts were 0.32 V off, where 0.25 was allowed and predicting no change gives 0.44. That supports a large change's direction, and not its size. The other quantities are unchecked. No measured shift was compared for Ca. No measured shift was compared for Pr.", "limits": "There is no silicon channel, gate metal or fixed charge, and the layer was put at the interface by hand. The potentials have no explicit long-range electrostatics. PET-MAD's energies favour large dipoles more than r²SCAN's do, so it probably exaggerates differences between layers. The slab's free faces can set its gap. The melt's height is fixed by an assumed volume for each oxide, which the added thickness mostly repeats.", "note": "This is one small glass. Its step scatters from glass to glass by 0.6 to 1.2 V, depending on the layer, so only the mean of many is a prediction. A state's shares are as our DFT code divides it among the atoms, and another division would give other shares.", "caution": "Some of these results are doubtful; see the notes after them.", "zero_of_the_shifts": "The blank only adds HfO₂ to HfO₂, which should shift nothing, yet its vacuum step lies 0.26 ± 0.05 V from that of the stack with no layer, for an unknown cause. So the zero of these shifts is unsure by about that much, and those from the blank were mostly more negative than the measured ones.", "threshold_shift_of_all_cells_V": {"mean": -0.807, "standard_error": 0.086, "cells": 125, "mean_from_the_stack_with_no_layer": -0.549}, "r2SCAN": {"vacuum_step_hafnia_less_silica_eV": -1.002, "slab_gap_eV": 3.78, "highest_filled_state_shares": {"O": 0.95, "Si": 0.03, "Hf": 0.01, "Pr": 0.0, "Ca": 0.01}, "lowest_empty_state_shares": {"O": 0.39, "Si": 0.02, "Hf": 0.02, "Pr": 0.55, "Ca": 0.03}, "threshold_shift_V": -0.59, "largest_force_left_eV_per_angstrom": 0.129, "dopants": {"Ca": {"effective_coordination_number": 4.49, "oxygen_bond_angstrom": 2.302, "share_of_its_oxygens_on_Si": 0.93, "share_of_its_oxygens_on_Hf": 0.13}, "Pr": {"effective_coordination_number": 5.76, "oxygen_bond_angstrom": 2.446, "share_of_its_oxygens_on_Si": 0.62, "share_of_its_oxygens_on_Hf": 0.48}}, "Si_O_Si_bridges": 37, "oxygens_on_one_Si": 22, "O_O_bonds": 0}, "structure_from_the_learned_potentials": {"cell_angstrom": [10.5, 10.5, 29.0], "elements": "O O O Si O Si O Si O O O Si Si O Si O Si O O Si O O O Si Si O O O Si Si O Si O Si O Si O Si O Si O O Si O Si O O O O Si O O O O O O O O O O Si O Si O Si O O O O O Si O O O O O Hf O Hf Hf Hf Hf O O O O Hf O O Hf O O Hf O O Hf O O Hf O O O Hf O O O O Hf O Hf Hf O O O Hf O Hf O Hf O Hf O O Hf O O O O O O O O O O Hf Hf O Hf O Hf O O Hf O Pr O O O Ca O Ca O O Pr Pr O Ca O Pr Ca O O", "tags": "000101100101110000010110110111000110101010011011010010101100001101010001111121112211212122222212221121112121221222111212111222212112112122122112111111111111111111", "positions_angstrom": [[5.747, 2.725, 7.629], [1.735, 3.892, 5.661], [0.318, 4.396, 7.807], [6.114, 3.275, 9.086], [6.294, 5.914, 7.489], [7.962, 7.218, 11.433], [2.324, 4.167, 9.69], [0.259, 4.372, 6.18], [9.318, 0.576, 5.399], [9.013, 6.498, 12.378], [5.131, 6.697, 5.394], [5.386, 2.237, 11.632], [0.84, 4.824, 9.324], [3.814, 2.708, 11.272], [8.843, 1.992, 6.059], [10.344, 5.91, 5.776], [7.461, 5.685, 8.591], [9.013, 8.357, 6.039], [1.593, 8.544, 7.763], [9.946, 9.694, 10.978], [6.5, 4.325, 5.438], [5.445, 8.871, 9.979], [0.326, 5.162, 17.582], [5.953, 2.95, 6.04], [1.48, 7.961, 9.256], [9.955, 4.474, 15.004], [3.918, 0.04, 8.626], [10.374, 4.501, 10.517], [0.607, 5.049, 15.905], [4.211, 8.995, 9.004], [9.634, 3.344, 5.569], [9.035, 6.769, 6.241], [1.346, 0.962, 8.431], [2.754, 3.302, 14.768], [0.183, 10.026, 12.362], [6.416, 5.857, 5.86], [0.323, 8.636, 10.108], [2.049, 9.017, 6.28], [6.136, 0.758, 15.668], [10.226, 0.905, 8.462], [7.408, 6.507, 9.989], [4.352, 7.884, 7.732], [3.193, 3.701, 6.389], [1.276, 6.396, 9.181], [7.02, 9.868, 15.565], [0.735, 9.336, 5.423], [2.964, 8.327, 9.893], [8.47, 8.823, 11.218], [9.304, 1.963, 7.628], [7.307, 6.472, 16.599], [8.743, 6.346, 7.814], [9.842, 10.011, 7.735], [1.843, 3.11, 13.445], [4.4, 3.028, 5.476], [6.17, 2.106, 10.184], [3.531, 5.275, 6.87], [6.461, 7.184, 12.149], [1.378, 6.351, 15.349], [7.236, 1.981, 5.724], [2.794, 10.474, 6.388], [9.833, 9.723, 6.135], [7.792, 6.409, 5.286], [3.621, 4.187, 10.62], [7.239, 7.59, 17.874], [3.943, 6.858, 6.496], [9.777, 0.561, 10.024], [7.516, 4.09, 8.908], [4.973, 4.367, 9.599], [2.828, 7.73, 5.683], [3.059, 2.506, 7.511], [2.815, 0.906, 7.741], [4.059, 10.469, 17.926], [2.652, 9.139, 16.298], [9.175, 2.714, 20.097], [3.587, 5.292, 17.785], [0.423, 7.945, 18.029], [0.431, 5.559, 23.284], [6.164, 3.342, 12.499], [9.2, 3.826, 18.394], [0.459, 1.271, 19.605], [2.182, 8.223, 22.179], [7.43, 5.559, 23.284], [7.643, 2.58, 18.04], [0.382, 2.688, 18.15], [7.431, 6.812, 21.7], [2.13, 7.92, 20.008], [9.18, 8.222, 22.182], [5.587, 0.13, 19.926], [7.428, 4.088, 21.896], [5.677, 2.972, 22.186], [0.429, 9.338, 21.896], [9.178, 4.411, 23.711], [7.431, 0.307, 23.29], [7.428, 1.561, 21.708], [3.687, 2.604, 17.981], [0.43, 0.306, 23.29], [5.684, 9.66, 23.712], [2.18, 4.409, 23.714], [2.126, 3.863, 18.299], [2.182, 2.711, 20.055], [7.433, 9.34, 21.893], [5.686, 5.423, 19.477], [7.42, 6.477, 19.62], [9.212, 5.374, 19.745], [5.675, 1.604, 23.663], [5.714, 8.957, 16.251], [2.178, 6.852, 23.652], [0.391, 6.64, 19.546], [5.68, 6.854, 23.654], [3.929, 5.559, 23.282], [4.173, 0.018, 15.726], [3.926, 4.086, 21.894], [9.178, 9.658, 23.714], [9.181, 1.602, 23.663], [2.12, 9.24, 18.264], [9.224, 0.206, 19.765], [5.642, 9.175, 18.458], [2.177, 1.599, 23.665], [9.242, 9.345, 18.185], [5.677, 4.414, 23.708], [3.958, 1.352, 19.589], [0.447, 10.444, 17.96], [5.766, 7.896, 20.061], [2.178, 2.969, 22.189], [0.43, 6.811, 21.699], [3.93, 6.812, 21.699], [2.182, 9.657, 23.709], [7.3, 9.433, 14.038], [9.182, 6.852, 23.656], [8.227, 6.821, 15.389], [2.022, 5.374, 19.719], [0.43, 1.559, 21.707], [5.669, 2.645, 19.968], [5.858, 5.908, 16.054], [9.178, 2.971, 22.188], [3.866, 6.427, 19.575], [3.927, 1.56, 21.707], [5.683, 8.223, 22.18], [9.095, 7.95, 19.916], [3.932, 0.306, 23.29], [3.934, 9.339, 21.896], [2.225, 0.174, 19.75], [7.374, 1.286, 19.618], [0.43, 4.086, 21.897], [5.619, 3.856, 17.639], [3.746, 9.756, 13.941], [3.998, 4.361, 14.704], [5.016, 0.854, 12.295], [10.429, 4.642, 12.745], [3.898, 5.355, 11.692], [9.277, 8.322, 14.2], [8.533, 9.596, 16.223], [3.924, 7.853, 18.179], [3.508, 6.957, 15.972], [5.833, 5.219, 13.56], [7.349, 10.21, 18.296], [6.122, 9.501, 12.189], [1.844, 3.845, 16.07], [2.576, 0.79, 12.812], [5.045, 6.715, 10.348], [3.265, 1.745, 15.056], [7.777, 5.231, 17.63]]}, "structure_after_r2SCAN": {"cell_angstrom": [10.5, 10.5, 29.0], "elements": "O O O Si O Si O Si O O O Si Si O Si O Si O O Si O O O Si Si O O O Si Si O Si O Si O Si O Si O Si O O Si O Si O O O O Si O O O O O O O O O O Si O Si O Si O O O O O Si O O O O O Hf O Hf Hf Hf Hf O O O O Hf O O Hf O O Hf O O Hf O O Hf O O O Hf O O O O Hf O Hf Hf O O O Hf O Hf O Hf O Hf O O Hf O O O O O O O O O O Hf Hf O Hf O Hf O O Hf O Pr O O O Ca O Ca O O Pr Pr O Ca O Pr Ca O O", "tags": "000101100101110000010110110111000110101010011011010010101100001101010001111121112211212122222212221121112121221222111212111222212112112122122112111111111111111111", "positions_angstrom": [[5.747, 2.725, 7.629], [1.735, 3.892, 5.661], [0.318, 4.396, 7.807], [6.1, 3.278, 9.092], [6.294, 5.914, 7.489], [7.818, 7.275, 11.385], [2.289, 4.3, 9.613], [0.259, 4.372, 6.18], [9.318, 0.576, 5.399], [8.85, 6.527, 12.332], [5.131, 6.697, 5.394], [5.211, 2.182, 11.598], [0.767, 4.865, 9.312], [3.674, 2.742, 11.172], [8.843, 1.992, 6.059], [10.344, 5.91, 5.776], [7.461, 5.685, 8.591], [9.013, 8.357, 6.039], [1.593, 8.544, 7.763], [9.828, 9.739, 10.939], [6.5, 4.325, 5.438], [5.418, 8.841, 9.959], [-0.333, 4.901, 17.289], [5.953, 2.95, 6.04], [1.433, 7.997, 9.265], [9.246, 4.129, 14.812], [3.918, 0.04, 8.626], [10.279, 4.455, 10.45], [-0.062, 4.732, 15.632], [4.191, 8.992, 8.992], [9.634, 3.344, 5.569], [9.035, 6.769, 6.241], [1.346, 0.962, 8.431], [2.254, 3.134, 14.54], [0.063, 10.17, 12.291], [6.416, 5.857, 5.86], [0.347, 8.773, 10.112], [2.049, 9.017, 6.28], [5.498, 0.53, 15.443], [10.226, 0.905, 8.462], [7.359, 6.542, 9.938], [4.352, 7.884, 7.732], [3.193, 3.701, 6.389], [1.086, 6.461, 9.21], [6.405, 9.661, 15.339], [0.735, 9.336, 5.423], [2.943, 8.302, 9.876], [8.421, 8.823, 11.13], [9.304, 1.963, 7.628], [6.602, 6.235, 16.325], [8.743, 6.346, 7.814], [9.842, 10.011, 7.735], [1.423, 3.048, 13.158], [4.4, 3.028, 5.476], [6.087, 2.115, 10.191], [3.531, 5.275, 6.87], [6.302, 7.121, 12.047], [0.66, 6.017, 14.972], [7.236, 1.981, 5.724], [2.794, 10.474, 6.388], [9.833, 9.723, 6.135], [7.792, 6.409, 5.286], [3.562, 4.228, 10.558], [6.615, 7.34, 17.576], [3.943, 6.858, 6.496], [9.703, 0.614, 9.989], [7.516, 4.09, 8.908], [4.939, 4.371, 9.56], [2.828, 7.73, 5.683], [3.059, 2.506, 7.511], [2.815, 0.906, 7.741], [3.355, 10.197, 17.6], [1.987, 8.868, 15.935], [8.434, 2.428, 19.736], [2.837, 5.042, 17.477], [-0.296, 7.65, 17.692], [-0.306, 5.25, 22.942], [5.952, 3.237, 12.549], [8.48, 3.525, 18.023], [-0.254, 0.982, 19.261], [1.445, 7.915, 21.837], [6.693, 5.251, 22.942], [6.9, 2.324, 17.689], [-0.328, 2.411, 17.809], [6.694, 6.503, 21.358], [1.414, 7.629, 19.651], [8.443, 7.914, 21.84], [4.857, -0.157, 19.614], [6.691, 3.779, 21.554], [4.94, 2.664, 21.844], [-0.308, 9.03, 21.554], [8.442, 4.103, 23.369], [6.694, -0.001, 22.948], [6.691, 1.253, 21.366], [2.984, 2.342, 17.653], [-0.307, -0.002, 22.948], [4.948, 9.352, 23.369], [1.443, 4.101, 23.371], [1.42, 3.58, 18.003], [1.452, 2.403, 19.721], [6.696, 9.032, 21.55], [4.98, 5.147, 19.098], [6.714, 6.164, 19.308], [8.495, 5.073, 19.389], [4.938, 1.295, 23.32], [5.081, 8.711, 15.939], [1.441, 6.543, 23.309], [-0.312, 6.326, 19.21], [4.943, 6.546, 23.311], [3.192, 5.251, 22.94], [3.539, -0.242, 15.415], [3.19, 3.778, 21.551], [8.441, 9.35, 23.372], [8.444, 1.293, 23.32], [1.41, 8.962, 17.907], [8.505, -0.072, 19.479], [4.928, 8.912, 18.149], [1.44, 1.291, 23.322], [8.528, 9.05, 17.963], [4.94, 4.105, 23.366], [3.242, 1.069, 19.247], [-0.274, 10.154, 17.647], [5.039, 7.598, 19.719], [1.441, 2.661, 21.846], [-0.307, 6.502, 21.356], [3.193, 6.504, 21.356], [1.445, 9.349, 23.367], [6.815, 9.277, 13.835], [8.445, 6.544, 23.314], [7.386, 6.494, 14.986], [1.312, 5.078, 19.438], [-0.307, 1.251, 21.364], [4.941, 2.365, 19.623], [5.116, 5.743, 15.859], [8.441, 2.663, 21.845], [3.149, 6.162, 19.24], [3.19, 1.252, 21.364], [4.946, 7.915, 21.837], [8.384, 7.641, 19.617], [3.195, -0.002, 22.947], [3.198, 9.031, 21.553], [1.516, -0.119, 19.4], [6.644, 1.033, 19.278], [-0.307, 3.778, 21.554], [4.89, 3.618, 17.28], [3.313, 9.562, 13.593], [3.499, 4.174, 14.608], [4.701, 0.791, 12.123], [10.033, 4.532, 12.624], [3.852, 5.4, 11.629], [8.761, 8.065, 14.195], [7.892, 9.295, 16.02], [3.221, 7.586, 17.837], [2.819, 6.624, 15.684], [5.557, 5.201, 13.465], [6.634, 9.951, 17.996], [5.329, 9.263, 12.276], [1.207, 3.577, 15.78], [2.181, 0.819, 12.482], [5.022, 6.67, 10.185], [2.708, 1.547, 14.768], [7.086, 4.958, 17.264]]}, "notes_on_the_results": {"known_limit": "Where our DFT code holds a lanthanide's 4f shell in the core, it uses pslibrary's PAW files with an added f projector. That projector was set by agreement with VASP, so a repeat in VASP isn't wholly independent. "}, "run_times": ["melt and quench of 2 cells with the learned potential PET-MAD, 64 runs (162 atoms): 2,072 to 5,404 s each on 4 vCPUs (AMD EPYC, Intel Xeon).", "r²SCAN relaxation in our DFT code, 126 runs (162 atoms): 146 to 1,388 s each on 16 vCPUs (AMD EPYC, Intel Xeon).", "HSE06 single point in our DFT code, 4 runs (162 atoms): 453 to 1,267 s each on 16 vCPUs (AMD EPYC, Intel Xeon)."]}